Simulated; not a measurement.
{"formula": "NaCe2Se4", "space_group": "I-42d", "property": "band gap", "method": {"name": "HSE06, without phonons or spin–orbit coupling", "program": "dft", "known_error": "In our tests HSE06 left no gap in two magnets that are measured to have one of about 1 eV or more."}, "notes": ["The calculation keeps the crystal's symmetry, so it could miss a gap that needs orbitals or charges to order, or atoms to pair.", "The remaining notes are on the crystal's structure and ground state.", "r²SCAN leaves the 4f electron of trivalent Ce at the Fermi level, which can make an insulator a metal. A partly filled 4f shell has several states in r²SCAN, and a calculation can end in one that is up to 0.1 eV per atom above the lowest.", "r²SCAN can give a metal moments that are too large, or that the real one lacks, and can choose the wrong order."], "caution": "Some of these results are doubtful; see the notes after them.", "structure": {"cell": {"a": 8.828, "c": 8.971}, "sites": [["Na", "4a", 0, 0, 0], ["Ce", "8d", 0.3673, 0.25, 0.125], ["Se", "16e", 0.0746, 0.1778, 0.3117]], "relaxed_in": "r²SCAN", "starting_structure": "a calculated one from the Alexandria database"}, "values": {"band_gap_eV": 0.0, "sizes_of_the_largest_moments_within_atomic_spheres_μB": {"Ce": 0.89, "Se": 0.12}}, "ground_state": {"method": "r²SCAN", "program": "dft", "energy_above_hull_meV_per_atom": 46, "band_gap_eV": 0.0, "magnetic_order": "antiferromagnetic"}, "notes_on_the_results": {"notes": ["HSE06's state is the lower of two that were found with the d or f orbitals filled differently, by 12 meV per atom.", "The remaining notes are on the crystal's structure and ground state.", "In its magnetic order, a distortion strains the crystal by up to 0.3% and shifts atoms by up to 0.01 Å, which is averaged out in the structure that is given."]}, "run_times": {"this_property": ["HSE06 single point with band energies, 2 runs (28 atoms, 8 k-points, bands at 5 k-points, spin-polarised): 40 to 41 min each on 32 vCPUs (Intel Xeon).", "PBEsol+U single point, 2 runs (28 atoms, 4 k-points, spin-polarised): 60 s to 6.2 min each on 4 vCPUs (Intel Xeon).", "PBEsol+U search for the lowest filling of the orbitals (28 atoms, 4 k-points, spin-polarised, light settings): 6.3 min on 4 vCPUs (Intel Xeon).", "Together these used 44 vCPU-hours."]}}